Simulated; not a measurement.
{"formula": "Ba2Ag5Zn4", "space_group": "C2/m", "property": "orbital make-up of the electronic states", "method": {"name": "r²SCAN, with Löwdin's projections of the states", "program": "our DFT code", "known_error": "In our tests on 61 crystals, our DFT code and VASP agreed within 0.05 eV on a centre and 1 point on a share nine times in ten, but another choice of orbitals often changes a share by 10 to 60% of itself, and typically moves a centre by 0.1 eV, or by 0.3 for an early metal's d and 0.7 for a metal's p."}, "notes": ["Our DFT code projects the states on free atoms' orbitals, made orthogonal by Löwdin's method, and our own script averages over energy, so counts and shares are approximate.", "A shell's centre is the mean energy of the middle 80% of its filled states, over all its element's atoms, and its marks are the means around their 10% and 90% points. Its count includes its share of the bonds, so a formally empty shell has one too.", "In our tests against measurement (in arXiv:1505.05245 and arXiv:2007.11150), r²SCAN put the d states of Zn and Cd 1.6 to 3.2 eV too high.", "Energies are from the Fermi level, and states are counted down to −12 eV, or −17 for Ba 5p and Zn 3d. A shell may have gaps between its marks, so its centre is a mean and needn't be a level. Weight in a distant band can pull a mark far out, and the centre too.", "Densities of states are of both spins, and are converged to about 5%, except beside narrow peaks and in dips. Those at the Fermi level are averaged over about 0.1 eV, so beside a steep edge they take in its tail.", "The empty d shell of Ba is projected on for the shares, and not for the counts.", "The d shell of Ba is wide enough to take in part of the neighbours' states, so its weight at the Fermi level can be too high.", "These states are calculated without spin–orbit coupling, which would split Ba 5p."], "caution": "Some of these results are doubtful; see the notes after them.", "values": {"filled_shells": {"Ba 5p": {"electrons_per_atom": 6.0, "centre_eV": -14.07, "lower_mark_eV": -14.2, "upper_mark_eV": -14.0}, "Ag 4d": {"electrons_per_atom": 9.9, "centre_eV": -4.88, "lower_mark_eV": -5.9, "upper_mark_eV": -4.1}, "Zn 3d": {"electrons_per_atom": 10.0, "centre_eV": -7.55, "lower_mark_eV": -8.0, "upper_mark_eV": -7.0}}, "states_at_the_fermi_level_per_eV_per_atom": 0.39, "mean_states_per_eV_per_atom_in_ranges_from_the_fermi_level": {"−1.5 to 0 eV": 0.35, "−0.3 to 0 eV": 0.45, "0 to 0.3 eV": 0.35, "0 to 1.5 eV": 0.47}, "shares_at_the_fermi_level_percent": {"Ba 5d": 37, "Ag 4d": 4, "Zn 3d": 1, "the rest": 59}, "states_at_the_fermi_level_per_eV_per_atom_of_its_element": {"Ba 5d": 0.8, "Ag 4d": 0.032, "Zn 3d": 0.006}}, "structure": {"cell": {"a": 13.375, "b": 5.842, "c": 8.438, "beta": 128.48}, "sites": [["Ba", "4i", 0.282, 0, 0.7186], ["Ag", "2a", 0, 0, 0], ["Ag", "8j", 0.0462, 0.2447, 0.7554], ["Zn", "4i", 0.2266, 0, 0.0669], ["Zn", "4i", 0.3858, 0, 0.4364]], "relaxed_in": "r²SCAN", "starting_structure": "a calculated one from the Alexandria database"}, "ground_state": {"method": "r²SCAN", "program": "our DFT code", "energy_above_hull_meV_per_atom": 79, "magnetic_order": "none"}, "notes_on_the_results": {"notes": ["Within 1.5 eV of the Fermi level the density of states, per eV and atom and averaged over about 0.1 eV, is highest (0.71) at the upper end of that range. Within 1.5 eV of the Fermi level it is lowest (0.20) at −1.35 eV.", "The rest of the states lies in shells that aren't named, such as most elements' outer s, or in no orbital, as between the atoms. At the Fermi level it is so large that the named shells are a poor description. Most metals' empty p shells aren't projected on, so their neighbours' counts and shares take in part of that weight."]}, "run_times": {"this_property": ["Our DFT code, r²SCAN single point with density of states, 2 runs (11 atoms, 8×8×8 k-mesh, 14×14×14 k-mesh for the density of states): 75 s to 2.0 min each on 16 vCPUs.", "Of these, the runs added for the analysis of the shells (methods run: r²SCAN) used 33 vCPU-minutes.", "Of these, the runs added for the analysis of the Fermi level (methods run: r²SCAN) used 20 vCPU-minutes.", "A calculation may also rest on runs that weren't added for it."]}}